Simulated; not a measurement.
{"formula": "RbPbYCl6", "space_group": "P-31c", "property": "band gap", "method": {"name": "HSE06, without phonons or spin–orbit coupling, but for the values that name the coupling", "program": "dft", "known_error": "In our tests on ten halides of Tl or Pb, HSE06 without spin–orbit coupling missed the measured gap by 0.3 eV on average, either way."}, "notes": ["HSE06's band edges were sought on its k-mesh, at points where the ground state's bands lie at or near their edges, and where its own levels pointed to a narrower gap. So a place that symmetry doesn't fix is usually taken from those bands, and is only rough.", "The change that spin–orbit coupling makes to the gap is from HSE06 made self-consistent with it.", "In our tests on five halides of Tl or Pb, HSE06's gap with the coupling was 0.4 to 1.0 eV narrower than the measured one.", "Coordinates of k are in the reciprocal axes of the conventional cell."], "values": {"band_gap_eV": 5.59, "gap_type": "indirect", "valence_top_at": "near k = (0.28, 0.22, 0)", "conduction_bottom_at": "Γ", "least_direct_gap_eV": 5.74, "least_direct_gap_at": "near k = (0.35, 0.28, 0.29)", "band_gap_with_spin_orbit_eV": 4.76, "gap_type_with_spin_orbit": "direct, or nearly so", "least_direct_gap_with_spin_orbit_eV": 4.76}, "structure": {"cell": {"a": 7.298, "c": 13.123}, "sites": [["Rb", "2b", 0, 0, 0], ["Pb", "2c", "1/3", "2/3", 0.25], ["Y", "2d", "2/3", "1/3", 0.25], ["Cl", "12i", 0.0251, 0.3849, 0.6338]], "relaxed_in": "r²SCAN+rVV10", "starting_structure": "a calculated one from the Alexandria database"}, "ground_state": {"method": "r²SCAN+rVV10", "program": "dft", "energy_above_hull_meV_per_atom": 49, "band_gap_eV": 4.98, "band_gap_with_spin_orbit_eV": 4.15, "magnetic_order": "none"}, "run_times": {"this_property": ["HSE06 single point with band energies, 2 runs (18 atoms, 12 k-points): 25 s (bands at 6 k-points) and 36 s (bands at 4 k-points) on 16 vCPUs.", "HSE06+SOC single point with band energies (18 atoms, 12 k-points, bands at 4 k-points): 4.2 min on 32 vCPUs (Intel Xeon).", "Together these used 2.5 vCPU-hours."]}}